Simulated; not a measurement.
{"formula": "Ta2Pt9Ag", "space_group": "P4/mmm", "property": "relaxed structure and formation energy", "method": {"name": "r²SCAN", "program": "our DFT code", "known_error": "On alloys and other crystals with few anions or none in our tests, it missed measured formation enthalpies by 0.05 eV per atom and volumes by 1.5% on average. Its competing phases and elements may have used any of our builds. Put on one zero, their energies agreed within 0.13 meV per atom in nine of ten, but about one magnetic run in fifty ended in another state."}, "notes": ["A learned potential took the relaxation's first steps, and DFT finished it. No distortion of lower symmetry was looked for, except any that an order of spins or orbitals brings, so the crystal may be unstable against one.", "The values with spin–orbit coupling rest on a further run, with no atom moved. All the others leave it out. In our tests on six compounds, our DFT code and VASP differed by 0.01 eV per atom on average in the coupling's effect on the formation energy.", "The hull is built from a list of measured and predicted phases of these elements, in the same method. Most of those were relaxed by a learned potential and then loosely by DFT, which in a few left the potential's cell as it was.", "In our tests the cohesive energies of 22 transition metals missed by 0.4 eV per atom on average, and a compound carries its elements' errors in proportion.", "The states at the Fermi level are averaged over about 0.1 eV.", "A label such as Pt1 counts that element's sites, in the structure's order.", "The formation energy is relative to bcc Ta, fcc Pt and fcc Ag.", "Our list of phases has no other structure of this formula, so none was compared."], "values": {"formation_energy_eV_per_atom": -0.563, "energy_above_hull_meV_per_atom": 0, "cohesive_energy_eV_per_atom": 6.39, "band_gap_eV": 0.0, "states_at_fermi_level_per_eV_per_atom": 0.41, "unenhanced_sommerfeld_coefficient_mJ_per_K2_per_mol_of_atoms": 0.98, "density_g_per_cm3": 19.68, "volume_Å3_per_atom": 15.65, "magnetic_order": "none", "formation_energy_with_spin_orbit_eV_per_atom": -0.543, "band_gap_with_spin_orbit_eV": 0.0, "states_at_fermi_level_with_spin_orbit_per_eV_per_atom": 0.44, "dimensions_of_bonding": 3, "is_polar": false, "nearest_neighbours_Å": {"Ta–Pt": 2.68, "Pt–Pt": 2.77, "Pt–Ag": 2.82}, "neighbours": {"Ta": "12 Pt (4 at 2.68, 4 at 2.82 and 4 at 2.87 Å) [cuboctahedron]", "Pt1": "4 Ag at 2.82 Å and 8 Pt at 2.87 Å [cuboctahedron]", "Pt2": "8 Pt (4 at 2.77 and 4 at 2.82 Å) and 4 Ta at 2.87 Å [cuboctahedron]", "Pt3": "8 Pt at 2.77 Å and 4 Ta at 2.82 Å [cuboctahedron]", "Pt4": "2 Ta at 2.68 Å, 8 Pt (2 at 2.77, 4 at 2.82 and 2 at 2.87 Å) and 2 Ag at 2.87 Å [cuboctahedron]", "Ag": "12 Pt (4 at 2.82 and 8 at 2.87 Å) [cuboctahedron]"}, "shortest_distances_of_other_pairs_Å": {"Ta–Ag": 3.85, "Ta–Ta": 3.98, "Ag–Ag": 3.98}, "lowest_mixture_of_other_formulas": [{"formula": "TaPt6Ag", "space_group": "P4/mmm", "share_of_atoms": 0.667, "formation_energy_eV_per_atom": -0.46, "structure_is_by_analogy": true}, {"formula": "TaPt3", "space_group": "P2_1/m", "share_of_atoms": 0.333, "formation_energy_eV_per_atom": -0.769, "structure_is_from": "the Materials Project"}], "energy_above_that_mixture_meV_per_atom": -1}, "structure": {"cell": {"a": 3.984, "c": 11.829}, "sites": [["Ta", "2g", 0, 0, 0.3252], ["Pt", "1c", 0.5, 0.5, 0], ["Pt", "2e", 0, 0.5, 0.5], ["Pt", "2h", 0.5, 0.5, 0.3374], ["Pt", "4i", 0, 0.5, 0.1742], ["Ag", "1a", 0, 0, 0]], "relaxed_in": "r²SCAN", "before_relaxation": {"source": "a calculated one from the Alexandria database", "space_group": "P4/mmm", "cell": {"a": 4.008, "c": 11.952}, "sites": [["Ta", "2g", 0, 0, 0.3258], ["Pt", "1c", 0.5, 0.5, 0], ["Pt", "2e", 0, 0.5, 0.5], ["Pt", "2h", 0.5, 0.5, 0.3376], ["Pt", "4i", 0, 0.5, 0.1747], ["Ag", "1a", 0, 0, 0]]}}, "notes_on_the_results": {"notes": ["No lower state came from starting with parallel or opposed spins."]}, "run_times": {"relaxation_and_ground_state": ["The learned potential PET-MAD, first guess at the structure, which DFT may not use (12 atoms): 13 s on 4 vCPUs (AMD EPYC).", "Our DFT code, r²SCAN single point, 9 runs (12 atoms): from 12 s (243 k-points, light settings) to 29 s (243 k-points, spin-polarised, light settings) on 4 vCPUs (AMD EPYC), summing to 2.8 min.", "Our DFT code, r²SCAN single point, 3 runs (24 atoms, spin-polarised, light settings): from 14 s (100 k-points) to 20 s (128 k-points) on 16 vCPUs (AMD EPYC), summing to 48 s.", "Our DFT code, r²SCAN relaxation, 2 runs (12 atoms, 5 steps): 10 s (196 k-points) and 15 s (486 k-points) on 16 vCPUs (AMD EPYC).", "Our DFT code, r²SCAN single point with band energies (12 atoms, 256 k-points, bands at 126 k-points): 14 s on 16 vCPUs (AMD EPYC).", "Our DFT code, r²SCAN single point with density of states (12 atoms, 150 k-points, 1,200-point k-mesh for the density of states): 12 s on 16 vCPUs (AMD EPYC).", "Our DFT code, r²SCAN+SOC single point with density of states (12 atoms, 150 k-points, 1,200-point k-mesh for the density of states): 36 s on 16 vCPUs (AMD EPYC).", "Together these used 48 vCPU-minutes."]}}